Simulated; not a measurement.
{"formula": "GdScS3", "space_group": "Pnma", "property": "the f ion's valence, multiplet and levels, and the gap that they leave", "method": {"name": "the Hubbard-I limit, starting from the crystal as relaxed in r²SCAN", "program": "Elk 10.2.4; Quantum ESPRESSO 7.5 for the free ion's tabulated level and orbital", "run_in": "PBEsol", "as_run": ["Hubbard-I limit, from all-electron PBEsol without spin in Elk, with Gd's 4f electrons held in its core. The model omits their mixing with the bands, and their crystal field. The count is changed on every Gd at once, so a dilute one's levels may differ."], "by_quantity": ["effective moment of the f ion: the free ion's multiplets, at 300 K", "position of the lowest empty 4f level, valence of the f ion: Hubbard-I limit"], "in_general": "All-electron PBEsol holds the f electrons in the core. Half an electron more or fewer gives the energy to gain or lose one. The free ion's multiplets are added, scaled to the lanthanides' measured spectra and ionisation energies (NIST). Mixing, crystal field and relaxation are left out. The loss energy is within 0.4 eV of EuO's and Ce₂O₃'s measured gaps, the gain energy 1 eV under Eu₂O₃'s (arXiv:1203.6771, cond-mat/0503667). Elk gives the crystal's levels, Quantum ESPRESSO the free ion's level and orbital, and TRIQS its multiplets. Our own scripts integrate the orbital's repulsion, add these up and choose the valence.", "caveats": ["PBEsol puts the filled bands too high.", "The f level, and any gap that it sets, moves by about 0.3 eV with the size of the sphere in which the f electrons are held."]}, "notes": ["Hubbard-I limit, from all-electron PBEsol without spin in Elk, with Gd's 4f electrons held in its core. The model omits their mixing with the bands, and their crystal field. The count is changed on every Gd at once, so a dilute one's levels may differ.", "The free ion's ground multiplet is ⁸S7/2, with g = 1.99 and a saturated moment of 7.0 μB, and the next lies 3.7 eV higher. Its effective moment at 300 K is 7.9 μB."], "structure": {"cell": {"a": 7.055, "b": 9.525, "c": 6.418}, "sites": [["Gd", "4c", 0.0993, 0.25, 0.4611], ["Sc", "4a", 0, 0, 0], ["S", "4c", 0.4549, 0.25, 0.6396], ["S", "8d", 0.1855, 0.5681, 0.6769]], "relaxed_in": "r²SCAN", "starting_structure": "a measured one from the Crystallography Open Database"}, "values": {"f_ion's_valence_in_the_Hubbard-I_limit": 3, "energy_to_lift_an_f_electron_into_the_empty_bands_in_the_Hubbard-I_limit_in_eV": 9.2, "energy_to_bring_an_electron_from_the_filled_bands_into_the_f_shell_in_the_Hubbard-I_limit_in_eV": 5.9, "gap_in_the_Hubbard-I_limit_where_it_is_zero_or_a_4f_level_sets_it_in_eV": null, "PBEsol_gap_of_the_bands_other_than_f_at_the_valence_in_the_Hubbard-I_limit_in_eV": 1.8, "free_f_ion's_effective_moment_at_300_K_in_μB": 7.9}, "notes_on_the_results": {"notes": ["Gd is trivalent here, with seven 4f electrons. For each Gd, it would cost 9.2 eV to lift one into the empty bands and 5.9 eV to bring one in from the filled bands.", "With trivalent Gd, the other bands have a gap of 1.8 eV, which PBEsol usually makes 1 to 2 eV too small. PBEsol puts the filled bands too high. With Eu³⁺ filling the cells of 15 hosts, the cost of gaining an electron came out 0.2 to 2 eV under the peak of its charge-transfer absorption in them (Dorenbos, J. Mater. Chem. C 11, 8129, 2023), and least so beside Ti, V or S. The 4f levels lie outside that gap, though they may lie just inside the true one.", "Before rounding, the two costs add up to 15.1 eV. Of that, 1.8 eV is the bands' gap, and +5.1 eV comes from Hund's rules and spin–orbit coupling. The other 8.3 eV is mostly the screened repulsion U between evenly spread 4f electrons, and partly the Fermi level's shift as the other bands fill or empty.", "Leaving the ion in an excited multiplet gives further strong peaks, which cost up to 0.6 eV more in photoemission (for the strongest peak)."]}, "run_times": {"this_calculation": ["Elk, PBEsol all-electron ground state with f electrons in the core, 3 runs (20 atoms): 4.3 to 4.5 min each on 16 vCPUs (AMD EPYC), summing to 13 min."]}}